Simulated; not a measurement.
{"formula": "La2TiPd9", "space_group": "P4/mmm", "property": "electric field gradients and quadrupole couplings", "method": {"name": "r²SCAN", "program": "our DFT code", "known_error": "In our tests on 74 crystals, 83 quadrupole couplings of various elements lay typically 10% from the measured ones, and within 25% four times in five, though small ones can be far off."}, "notes": ["The gradients are for atoms at rest. Vzz is the tensor's principal value of largest size. A coupling is the size of eQVzz/h, for the isotope's tabulated quadrupole moment Q (Stone, IAEA, INDC(NDS)-0833, 2021). A site's number counts its element's sites in the structure's order."], "caution": "Some of these results are doubtful; see the notes after them.", "structure": {"cell": {"a": 4.109, "c": 12.259}, "sites": [["La", "2g", 0, 0, 0.3266], ["Ti", "1a", 0, 0, 0], ["Pd", "1c", 0.5, 0.5, 0], ["Pd", "2e", 0, 0.5, 0.5], ["Pd", "2h", 0.5, 0.5, 0.3233], ["Pd", "4i", 0, 0.5, 0.1459]], "relaxed_in": "r²SCAN", "starting_structure": "a calculated one from the Alexandria database"}, "values": {"sites": {"La": {"Vzz_1e21_V_per_m2": -0.82, "asymmetry": 0.0, "Vzz_axis": "along c", "isotope": "139La", "quadrupole_coupling_size_MHz": 4.1, "highest_NQR_line_MHz": 0.879}, "Ti": {"Vzz_1e21_V_per_m2": -0.93, "asymmetry": 0.0, "isotope": "49Ti", "quadrupole_coupling_size_MHz": 5.53, "highest_NQR_line_MHz": 1.19}, "Pd1": {"Vzz_1e21_V_per_m2": -7.34, "asymmetry": 0.0, "isotope": "105Pd", "quadrupole_coupling_size_MHz": 117, "highest_NQR_line_MHz": 35.2}, "Pd2": {"Vzz_1e21_V_per_m2": -12.9, "asymmetry": 0.19, "isotope": "105Pd", "quadrupole_coupling_size_MHz": 205, "highest_NQR_line_MHz": 61.1}, "Pd3": {"Vzz_1e21_V_per_m2": -13.8, "asymmetry": 0.0, "isotope": "105Pd", "quadrupole_coupling_size_MHz": 220, "highest_NQR_line_MHz": 65.9}, "Pd4": {"Vzz_1e21_V_per_m2": -11.0, "asymmetry": 0.22, "isotope": "105Pd", "quadrupole_coupling_size_MHz": 175, "highest_NQR_line_MHz": 52.1}}}, "ground_state": {"method": "r²SCAN", "program": "our DFT code", "energy_above_hull_meV_per_atom": 21, "magnetic_order": "none"}, "notes_on_the_results": {"notes": ["At La, a coarser mesh of k-points changes the gradient by 6%.", "The gradient at Pd1, Pd2, Pd3 and Pd4 is what is left of large parts that cancel. In our repeats of gradients over 0.3 × 10²¹ V/m² that passed our other checks, our DFT code's and VASP's sizes differed by over a quarter at 3 of 36 sites of Pd and 12 of 55 of Pt.", "At Ti, Pd1, Pd2, Pd3 and Pd4, a coarser mesh of k-points may change the gradient by up to a quarter, or by 0.04 × 10²¹ V/m² where it is small."]}, "run_times": {"this_property": ["Our DFT code, r²SCAN single point with electric field gradients (12 atoms, 968 k-points): 14 s on 16 vCPUs (AMD EPYC).", "Our DFT code, r²SCAN single point with electric field gradients (12 atoms, 432 k-points): 31 s on 4 vCPUs (AMD EPYC).", "Together these used 5.8 vCPU-minutes."]}}